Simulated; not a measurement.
{"property": "core-level binding energies and their shifts (XPS)", "surface": "hydroxylated α-Al₂O₃(0001), with 15.3 bridging OH per nm²", "species": "What this step leaves on the surface.", "step": "First ligand exchange, on hydroxylated α-Al₂O₃(0001), with 15.3 bridging OH per nm²: Mo(NtBu)₂(NMe₂)₂ binds at O–H and loses NMe₂ as HNMe₂", "equation": "O–H* + Mo(NtBu)₂(NMe₂)₂ → O–Mo(NtBu)₂(NMe₂)* + HNMe₂", "notation": "A star marks what is bound to the surface. NtBu is tert-butylimido and NMe₂ is dimethylamido.", "molecules": ["Mo(NtBu)₂(NMe₂)₂, bis(tert-butylimido)bis(dimethylamido)molybdenum", "HNMe₂, dimethylamine"], "structure_from": "r²SCAN+rVV10 in our DFT code relaxed it, after a search with a learned potential. In that functional the step's energy is -1.45 eV, where a negative one is downhill. That doesn't show that the step occurs, and the product may have lower forms.", "series": ["Core levels after a step on several surfaces: Mo(NtBu)₂(NMe₂)₂ binds at X–H and loses NMe₂ as HNMe₂, changing the surface", "Core levels after a step on hydroxylated α-Al₂O₃(0001), with 15.3 bridging OH per nm²: M(NtBu)₂(NMe₂)₂ binds at O–H and loses NMe₂ as HNMe₂, changing the central atom M"], "slab": "The slab was cut from the bulk crystal, with 4 Al–O₃–Al layers, of which the lowest is held. Each outer Al was replaced by three H. Its back is bare and relaxed. Here its cell has 49 Al, 84 O, 44 H, Mo, 10 C and 3 N in all, on 1.37 nm², which makes 0.73 of the added species per nm².", "definition": "A binding energy is the energy that takes one electron out of that atom's core shell, with the other electrons relaxed and the nuclei held, as in the main line of an X-ray photoelectron spectrum (XPS). It counts from the clean face's vacuum level, with the substrate's own lines held where they are on the clean face, as spectra are aligned in practice. A measured spectrum counts from the sample's Fermi level, and so lies several eV lower, so it's the distances between the lines here, the substrate's included, that compare with one. A shift is this line less the other, so that a positive one is a higher binding energy. Its initial-state part is the change in the depth of the shell's Kohn–Sham level without a hole, and its final-state part is the rest, which is negative where the hole is better screened. Satellites, multiplets and vibrations are left out.", "method": "Plane-wave PAW DFT in VASP 6.6.1, in r²SCAN, HSE06 and PBEsol, all on that one structure, with a cutoff of 450 eV, real-space projectors, Gaussian smearing of 0.05 eV, the Γ point, and the Coulomb kernel cut off across the vacuum. The PAW files are Al_GW, O, H, Mo_sv, C and N_GW. Each energy is the difference of two self-consistent total energies, with and without the hole (ΔSCF). The hole is spherical and has no spin, and the rest of the core is frozen. The runs have no spin. The electron leaves the slab. Our own classical correction turns the thin slab, with a hole in every cell, into a thick solid with one hole. It treats the hole as a charge in a layered dielectric (after Komsa and Pasquarello, Phys. Rev. Lett. 110, 095505, 2013), whose permittivity is the slab's own answer to a field in r²SCAN. With a hole the bands' fillings are held, with few or no empty bands, so VASP's warnings of too few bands and of their order are expected. The energy is minimised until a step gains under 3 meV, or for at most 16 steps (twice, if those still gain over 30), in PBEsol from the ground state's orbitals, and then in each other functional from the last one's. That aims at the state which grows out of the ground state, though where the hole pulls an empty level down, electrons can drift into it. Charges are Bader's, from critic2, and count the hole's own. They're only a rough guide to a shift, since a hole makes its atom's basin swell, and the border between two atoms of one element moves easily. So a species' gain of Bader electrons overstates what the hole draws from the slab, most of all where its atom is bonded to the surface. A bond here is a distance within about 0.4 Å of the sum of two covalent radii.", "scale": "", "known_errors": "Our lab check was on OH, water and small molecules on oxides, half of them on TiO₂. r²SCAN missed 14 measured shifts between two lines of one element in one sample by 0.30 eV on average, or 11% of their mean size (HSE06 by 0.31 eV and PBEsol by 0.29 eV), and by 1.1 at most, and had the right sign in 14 of the 14 of 0.2 eV or more. It missed 4 distances between lines of unlike elements by 0.34 eV on average, or 0.16% (HSE06 by 0.26 eV and PBEsol by 0.53 eV), and by 0.5 at most. That met our own marks. It had no case like this one, with such a species on this sort of substrate, so these values' errors may be larger. A transition metal's own line in a compound is less sure: r²SCAN missed 6 measured shifts of Ti, Cr, Fe and Co between gases by 0.45 eV on average, or 18% (HSE06 by 0.30 eV). The scale of Mo and Al is set in a metallic crystal, and carries over to other materials less well. On such scales r²SCAN's binding energies of gases were off from measurements by -0.1 to +0.1 eV for Sn, -1.2 to -0.3 eV for Ti, -1.1 to -0.3 eV for Cr, +0.3 to +0.4 eV for Fe and +0.2 to +0.9 eV for Co (at most 0.3%), and no other element was tested. A distance between such a line and another element's has that error too, and shifts between like compounds should be surer. On the molecules by which we chose the PAW files, r²SCAN's shifts differed on average from those of all-electron PySCF, whose whole core relaxes, by 0.17 eV for Mo (3%; 4 molecules; 0.04 eV in the final-state part alone), 0.04 eV for N (1%; 8 molecules; 0.02 eV in the final-state part alone), 0.05 eV for C (1%; 10 molecules; 0.03 eV in the final-state part alone), 0.03 eV for O (2%; 8 molecules; 0.05 eV in the final-state part alone) and 0.15 eV for Al (6%; 6 molecules; 0.09 eV in the final-state part alone). In tests on a few insulators and semiconductors, a line moved by 0.03 eV on average and 0.16 at most with the holes twice as far apart, at the same coverage (21 holes, in PBEsol); by 0.03 eV on average and 0.10 at most with a thicker slab (9 holes, in PBEsol); by 0.01 eV on average and 0.08 at most with a finer k-mesh (15 holes, in PBEsol); by 0.03 eV on average and 0.13 at most with a cutoff of 600 eV and exact projectors (9 holes, in r²SCAN). Between our thin slabs of one compound, the distance of the substrate's own lines from each other varies by up to about 0.4 eV (0.7 in SrTiO₃). No shift of a surface species from a free molecule was checked against measurements, and such a one also has the error of the face's vacuum level. The lines are for this coverage, and include the field of the species in the other cells. In three PBEsol tests outside metals, a quarter of the coverage moved a line by 0.14 to 0.37 eV, or 14 to 27% of the species' change to the vacuum level. A line also depends on its structure: bonds 0.02 Å shorter moved one molecule's Hf 4f by 0.22 eV.", "doubts_on_the_structure": ["Each line's atom is described by its bonds in the structure that was used."], "substrate": {"about": "Its own lines are of a hole on one atom near the clean slab's middle, which is only 4 Å under its outermost atoms, moved by their initial-state shifts to the mean of that element's atoms there.", "binding_energy_eV": {"Al 2p3/2": {"r²SCAN": 77.52, "HSE06": 77.42, "PBEsol": 77.28}, "O 1s": {"r²SCAN": 534.24, "HSE06": 534.16, "PBEsol": 534.34}}, "standard_deviation_of_those_atoms'_levels_in_r²SCAN_eV": {"Al": 0.13, "O": 0.04}, "electronic_permittivity_in_the_slab's_middle_in_r²SCAN": 3.1, "change_of_the_vacuum_level_from_the_clean_face's_in_r²SCAN_eV": -0.21}, "lines": [{"line": "Mo 3d5/2", "atom": "Mo1", "which_is": "Mo in C10H24MoN3, bonded to 3 N, and to O of the surface", "atoms_like_it_with_itself": 1, "bond_lengths_ang": {"N": [1.75, 1.76, 1.99], "surface O": [1.9]}, "height_over_the_clean_face's_outermost_heavy_atom_ang": 2.0, "binding_energy_eV": {"r²SCAN": 235.01, "HSE06": 235.63, "PBEsol": 234.65}, "shifts": [{"from": "free Mo(NtBu)2(NMe2)2's Mo bonded to 4 N", "eV": {"r²SCAN": -0.17, "HSE06": -0.13, "PBEsol": -0.19}, "initial-state_part_in_r²SCAN_eV": 0.53, "final-state_part_in_r²SCAN_eV": -0.7}], "in_r²SCAN": {"bader_charge_without_and_with_the_hole_e": [2.32, 1.99], "species'_gain_of_bader_electrons_with_the_hole": 0.3, "correction_for_the_hole's_images_already_included_eV": 2.56}}, {"line": "N 1s", "atom": "N2", "which_is": "N in C10H24MoN3, bonded to 2 C and Mo", "atoms_like_it_with_itself": 1, "bond_lengths_ang": {"C": [1.45, 1.45], "Mo": [1.99]}, "hydrogen_bonds": ["accepted from O, 1.94 Å from the H"], "height_over_the_clean_face's_outermost_heavy_atom_ang": 2.6, "binding_energy_eV": {"r²SCAN": 402.8, "HSE06": 402.86, "PBEsol": 402.98}, "shifts": [{"from": "free Mo(NtBu)2(NMe2)2's N bonded to 2 C and Mo", "eV": {"r²SCAN": -0.27, "HSE06": -0.27, "PBEsol": -0.27}, "initial-state_part_in_r²SCAN_eV": 0.41, "final-state_part_in_r²SCAN_eV": -0.68}], "in_r²SCAN": {"bader_charge_without_and_with_the_hole_e": [-1.22, -1.18], "species'_gain_of_bader_electrons_with_the_hole": 0.19, "correction_for_the_hole's_images_already_included_eV": 2.56}}, {"line": "C 1s", "atom": "C3", "which_is": "C in C10H24MoN3, bonded to 3 H and N", "atoms_like_it_with_itself": 2, "bond_lengths_ang": {"H": [1.09, 1.1, 1.1], "N": [1.45]}, "height_over_the_clean_face's_outermost_heavy_atom_ang": 3.1, "binding_energy_eV": {"r²SCAN": 290.3, "HSE06": 290.32, "PBEsol": 290.25}, "shifts": [{"from": "free Mo(NtBu)2(NMe2)2's C bonded to 3 H and N", "eV": {"r²SCAN": -0.47, "HSE06": -0.45, "PBEsol": -0.49}, "initial-state_part_in_r²SCAN_eV": 0.27, "final-state_part_in_r²SCAN_eV": -0.74}], "in_r²SCAN": {"bader_charge_without_and_with_the_hole_e": [0.31, -0.77], "species'_gain_of_bader_electrons_with_the_hole": 0.13, "correction_for_the_hole's_images_already_included_eV": 2.6}}, {"line": "N 1s", "atom": "N4", "which_is": "N in C10H24MoN3, bonded to C and Mo", "atoms_like_it_with_itself": 2, "bond_lengths_ang": {"C": [1.44], "Mo": [1.76]}, "hydrogen_bonds": ["accepted from O, 2.13 Å from the H"], "height_over_the_clean_face's_outermost_heavy_atom_ang": 2.7, "binding_energy_eV": {"r²SCAN": 401.57, "HSE06": 401.69, "PBEsol": 401.75}, "shifts": [{"from": "free Mo(NtBu)2(NMe2)2's N bonded to C and Mo", "eV": {"r²SCAN": -0.5, "HSE06": -0.51, "PBEsol": -0.53}, "initial-state_part_in_r²SCAN_eV": 0.2, "final-state_part_in_r²SCAN_eV": -0.7}], "in_r²SCAN": {"bader_charge_without_and_with_the_hole_e": [-1.16, -1.09], "species'_gain_of_bader_electrons_with_the_hole": 0.22, "range_of_the_like_atoms'_initial-state_shifts_from_this_one_eV": [0.0, 0.11], "correction_for_the_hole's_images_already_included_eV": 2.55}}, {"line": "C 1s", "atom": "C5", "which_is": "C in C10H24MoN3, bonded to N and 3 C", "atoms_like_it_with_itself": 2, "bond_lengths_ang": {"N": [1.44], "C": [1.53, 1.53, 1.54]}, "height_over_the_clean_face's_outermost_heavy_atom_ang": 3.5, "binding_energy_eV": {"r²SCAN": 290.5, "HSE06": 290.62, "PBEsol": 290.59}, "shifts": [{"from": "free Mo(NtBu)2(NMe2)2's C bonded to N and 3 C", "eV": {"r²SCAN": -0.49, "HSE06": -0.48, "PBEsol": -0.52}, "initial-state_part_in_r²SCAN_eV": 0.18, "final-state_part_in_r²SCAN_eV": -0.67}], "in_r²SCAN": {"bader_charge_without_and_with_the_hole_e": [0.47, -0.66], "species'_gain_of_bader_electrons_with_the_hole": 0.14, "range_of_the_like_atoms'_initial-state_shifts_from_this_one_eV": [0.0, 0.07], "correction_for_the_hole's_images_already_included_eV": 2.65}}, {"line": "C 1s", "atom": "C6", "which_is": "C in C10H24MoN3, bonded to 3 H and C", "atoms_like_it_with_itself": 6, "bond_lengths_ang": {"H": [1.09, 1.09, 1.09], "C": [1.53]}, "height_over_the_clean_face's_outermost_heavy_atom_ang": 3.1, "binding_energy_eV": {"r²SCAN": 289.29, "HSE06": 289.34, "PBEsol": 289.3}, "shifts": [{"from": "free Mo(NtBu)2(NMe2)2's C bonded to 3 H and C", "eV": {"r²SCAN": -0.59, "HSE06": -0.58, "PBEsol": -0.62}, "initial-state_part_in_r²SCAN_eV": 0.13, "final-state_part_in_r²SCAN_eV": -0.72}], "in_r²SCAN": {"bader_charge_without_and_with_the_hole_e": [0.06, -1.1], "species'_gain_of_bader_electrons_with_the_hole": 0.11, "range_of_the_like_atoms'_initial-state_shifts_from_this_one_eV": [-0.15, 0.09], "correction_for_the_hole's_images_already_included_eV": 2.61}}, {"line": "O 1s", "atom": "O7", "which_is": "surface O bonded to 2 Al, and to Mo of the species", "atoms_like_it_with_itself": 1, "bond_lengths_ang": {"Al": [1.85, 2.0], "species Mo": [1.9]}, "hydrogen_bonds": ["accepted from O, 2.23 Å from the H"], "height_over_the_clean_face's_outermost_heavy_atom_ang": 0.1, "binding_energy_eV": {"r²SCAN": 534.28, "HSE06": 534.25, "PBEsol": 534.42}, "shifts": [{"from": "the substrate's own line", "eV": {"r²SCAN": 0.04, "HSE06": 0.09, "PBEsol": 0.08}, "initial-state_part_in_r²SCAN_eV": 0.76, "final-state_part_in_r²SCAN_eV": -0.72}], "in_r²SCAN": {"bader_charge_without_and_with_the_hole_e": [-1.35, -0.84], "correction_for_the_hole's_images_already_included_eV": 2.43}}], "agreement_of_the_functionals": {"shifts_whose_sign_they_agree_on": 6, "shifts_whose_sign_they_disagree_on": 0, "other_shifts_within_0.1_eV_of_zero_in_one_or_more": 1, "their_mean_span": "0.04 eV, or 10% of the shifts' mean size"}, "clean_face's_top_atoms'_binding_energies_in_r²SCAN_eV": ["O bonded to H and 2 Al, 0.0 Å deep: 535.89", "O bonded to 4 Al, 2.2 Å deep: 534.48"], "structure": {"about": "In Å, with z along the outward normal. The atoms with lines are numbered, and the rest of the species and the slab's nearest atoms follow.", "cell_ang": [[12.576, 0.0, 0.0], [-6.288, 10.891, 0.0], [0.0, 0.0, 23.0]], "atoms": ["Mo1 0.00 0.00 0.00", "N2 -1.17 1.47 0.65", "C3 -0.65 2.73 1.16", "N4 1.58 0.35 0.69", "C5 2.72 0.25 1.57", "C6 -2.10 -3.39 1.10", "O7 0.00 -0.17 -1.89", "C -1.39 -1.90 2.98", "C -0.97 -2.51 1.64", "C 0.30 -3.35 1.81", "N -0.71 -1.44 0.71", "H -2.32 -1.34 2.87", "H -0.63 -1.21 3.35", "H -1.55 -2.68 3.72", "H -1.78 -3.93 0.21", "H -2.40 -4.12 1.85", "H -2.97 -2.77 0.85", "H 1.08 -2.77 2.30", "H 0.67 -3.66 0.83", "H 0.09 -4.24 2.41", "C 3.48 -1.05 1.26", "C 2.24 0.28 3.02", "C 3.66 1.44 1.29", "H 2.85 -1.91 1.46", "H 3.77 -1.06 0.21", "H 4.38 -1.11 1.88", "H 1.70 1.20 3.22", "H 1.58 -0.56 3.21", "H 3.09 0.22 3.71", "H 4.14 1.33 0.32", "H 4.44 1.49 2.05", "H 3.10 2.38 1.32", "C -2.54 1.24 1.08", "H -2.92 0.31 0.66", "H -3.19 2.07 0.73", "H -2.62 1.19 2.17", "H 0.33 2.92 0.74", "H -0.58 2.72 2.25", "H -1.33 3.55 0.88", "Al 1.09 0.92 -2.91", "H -1.65 2.02 -1.14", "Al 0.19 -1.69 -3.19", "H 3.84 2.65 -1.15", "H -0.86 -2.31 -1.12", "H -3.28 -3.57 -1.17", "H 4.92 -2.10 -1.21", "H 2.65 0.63 -1.14", "H -2.22 0.01 -2.05", "H -0.62 4.16 -1.16", "H -4.17 1.08 -1.17", "H -1.27 -4.70 -1.97", "O 4.45 -1.77 -1.99", "O 5.17 0.90 -1.98", "O 1.57 -2.22 -1.98", "H 1.26 -5.17 -1.18", "O -2.03 -5.31 -1.98", "O 1.34 -0.53 -4.13", "O -0.99 -2.63 -2.03", "H 2.30 -1.58 -1.94", "O 0.67 2.43 -1.97", "O 2.63 0.46 -2.08", "O -0.30 1.39 -4.14", "O -2.93 -0.64 -1.99"]}, "run_times": ["the ground state of a slab in VASP, in PBEsol and then r²SCAN and then HSE06, with its answer to a field (191 atoms): 2,277 s on 16 vCPUs (AMD EPYC).", "a core hole of a slab in VASP, in PBEsol and then r²SCAN and then HSE06, 7 runs (191 atoms): 896 to 1,808 s each on 16 vCPUs (AMD EPYC, Intel Xeon)."]}